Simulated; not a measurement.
{"formula": "C6H4N4O3Zn", "space_group": "P2_1/c", "property": "spin–orbit splittings at the band edges", "method": {"name": "r²SCAN with spin–orbit coupling", "program": "dft", "known_error": "In our tests on 11 semiconductors with no atom heavier than tellurium, r²SCAN's split-off energies were typically 5% under the measured ones (in Carrier and Wei, arXiv:cond-mat/0403409), while its gaps are usually too narrow, and its spin splittings have had only one test against measurement (Sakano et al., arXiv:1205.3005)."}, "notes": ["The bands, and so the gap, were made self-consistent with spin–orbit coupling, with no atom moved.", "The crystal has an inversion, which with time reversal keeps every level twofold, so no band's spins are split.", "Coordinates of k are in the reciprocal axes of the conventional cell.", "The remaining notes are on the crystal's structure and ground state.", "r²SCAN makes azides too stable beside N₂. So an azide can seem stable though the real one would release energy by giving off N₂.", "The gap in r²SCAN+rVV10 is typically 20 to 30% too narrow, by our tests."], "values": {"r²SCAN_gap_without_the_coupling_eV": 3.27, "r²SCAN_gap_with_the_coupling_eV": 3.27, "valence_top_at": "near k = (0.42, 0, 0.25)", "conduction_bottom_at": "zone-boundary point k = (0, 0.5, 0)", "valence_spin_splitting_meV": 0, "valence_spin_splitting_coefficient_α_eV_Å": 0, "conduction_spin_splitting_meV": 0, "conduction_spin_splitting_coefficient_α_eV_Å": 0}, "structure": {"cell": {"a": 8.023, "b": 6.039, "c": 15.501, "beta": 99.05}, "sites": [["Zn", "4e", 0.0827, 0.0982, 0.2287], ["C", "4e", 0.1175, 0.6396, 0.9123], ["C", "4e", 0.1983, 0.7058, 0.5627], ["C", "4e", 0.2103, 0.6235, 0.0042], ["C", "4e", 0.3161, 0.0552, 0.5295], ["C", "4e", 0.397, 0.6174, 0.1684], ["C", "4e", 0.41, 0.0563, 0.6126], ["O", "4e", 0.0068, 0.7109, 0.3964], ["O", "4e", 0.1616, 0.5051, 0.8585], ["O", "4e", 0.2884, 0.5469, 0.699], ["N", "4e", 0.1285, 0.0899, 0.7757], ["N", "4e", 0.2472, 0.0575, 0.8327], ["N", "4e", 0.291, 0.7124, 0.6431], ["N", "4e", 0.3609, 0.022, 0.8852], ["H", "4e", 0.1207, 0.56, 0.5482], ["H", "4e", 0.3265, 0.1884, 0.484], ["H", "4e", 0.4689, 0.63, 0.2333], ["H", "4e", 0.4964, 0.1898, 0.634]], "relaxed_in": "r²SCAN+rVV10", "starting_structure": "a measured one from the Crystallography Open Database"}, "ground_state": {"method": "r²SCAN+rVV10", "program": "dft", "energy_above_hull_meV_per_atom": 365, "magnetic_order": "none"}, "notes_on_the_results": {"notes": ["Without the coupling, neither edge is a threefold level that lies clear of the other bands, so no split-off energy is given."]}, "run_times": {"this_property": ["r²SCAN single point, 2 runs (72 atoms): 9 s (12 k-points) and 19 s (48 k-points) on 16 vCPUs (AMD EPYC).", "r²SCAN single point with band energies, 3 runs (72 atoms, 12 k-points): from 23 s (bands at 30 k-points) to 33 s (bands at 61 k-points) on 16 vCPUs (AMD EPYC), summing to 85 s.", "r²SCAN+SOC single point with band energies (72 atoms, 12 k-points, with a search for the band edges over many further k-points): 40 s on 16 vCPUs (AMD EPYC).", "Together these used 41 vCPU-minutes."]}}